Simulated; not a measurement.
{"formula": "Ta5W6Mo", "space_group": "Immm", "property": "plasma frequency and Fermi velocity", "method": {"name": "r²SCAN", "program": "The DFT code and BoltzTraP2 26.3.1", "known_error": "In our tests on 28 metals, its plasma frequencies missed the measured ones by 13% in the median and were mostly too high, most of all in the magnets Fe and FeSn, at 1.7 and 2.6 times the measured."}, "notes": ["BoltzTraP2 interpolated the bands from 3306 irreducible k-points. The sums over the Fermi surface are at 300 K, without spin–orbit coupling. The plasma frequency is Drude's, unscreened. All electrons are taken to have one mean free path λ, which isn't calculated. Correlations that make electrons heavier are left out."], "structure": {"cell": {"a": 4.549, "b": 6.426, "c": 13.633}, "sites": [["Ta", "2a", 0, 0, 0], ["Ta", "4i", 0, 0, 0.3328], ["Ta", "4j", 0.5, 0, 0.1663], ["W", "4h", 0, 0.2462, 0.5], ["W", "8l", 0, 0.2519, 0.1651], ["Mo", "2d", 0.5, 0, 0.5]], "relaxed_in": "r²SCAN", "starting_structure": "a calculated one from the Alexandria database"}, "values": {"plasma_frequency_eV": 7.04, "rms_fermi_velocity_1e5_m_per_s": 7.77, "resistivity_times_mean_free_path_1e-16_ohm_m2": 8.42, "lowest_plasma_frequency_eV": 6.8, "highest_plasma_frequency_eV": 7.46, "resistivity_times_mean_free_path_along_best_axis_1e-16_ohm_m2": 7.57, "resistivity_times_mean_free_path_along_worst_axis_1e-16_ohm_m2": 9.03}, "ground_state": {"method": "r²SCAN", "program": "dft", "energy_above_hull_meV_per_atom": 34, "magnetic_order": "none"}, "notes_on_the_results": {"notes": ["The plasma frequency is 7.46 eV along b, 6.82 along a and 6.80 along c, with a root mean square of 7.04. On their own k-mesh, these sums have 0.52 states per eV and atom at the Fermi level.", "The resistivity times λ is 7.57 × 10⁻¹⁶ Ω m² along b, 8.81 along c and 9.03 along a, with a harmonic mean of 8.42."]}, "run_times": {"this_property": ["r²SCAN single point with band energies, 12 runs (12 atoms, 240 k-points): from 10 s (bands at 77 k-points) to 42 s (bands at 1,102 k-points) on 16 vCPUs (AMD EPYC), summing to 4.7 min.", "BoltzTraP2, band interpolation and Boltzmann transport, 4 runs (12 atoms, 12 bands): from 21 s (77 irreducible k-points) to 38 s (1,178 irreducible k-points) on 4 vCPUs (Intel Xeon), summing to 1.9 min.", "BoltzTraP2, band interpolation and Boltzmann transport (12 atoms, 12 bands, 3,306 irreducible k-points): 65 s on 32 vCPUs (AMD EPYC).", "Together these used 2.0 vCPU-hours."]}}